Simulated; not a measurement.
{"series": "Guests put into the same voids of amorphous Ti₄₂C₁₇N₄₁", "what_changes": "the guest", "about": "These values are gathered from the members' own records, and the series may have further members that aren't given here. A pair of members is compared in the methods that have both. The methods disagree on it if two put it in opposite orders, each by more than any stated margin, and it's otherwise too close to tell if one is within that margin. Signs are counted likewise. A percentage is null where the mean size is within the margin. Agreement between methods doesn't show that they're right.", "quantities": [{"quantity": "the mean solution energy of an extra atom that was put into a void, against its element, in eV", "methods_and_checks": ["Plane-wave PAW DFT, on paths that a learned potential proposed, in cells of 100 to 120 atoms that learned potentials quenched. The other methods are single points on them, and PBEsol's and RPBE's are scaled to their own volumes. This missed its check. It rests on three loose measurements of Cu's activation energy, with a mark of 25% on average. The last probably includes the energy of solution, and our mean top over the element is 58% under it. We found no value that we could use for amorphous Ta–N, Ta–Si–N, Ti–Si–N, W–N or a carbide. In 32 scored cases in metallic glasses the same barrier was on average 53% off, and too low in all. So these single hops' barriers and rates shouldn't be taken for those of long-range diffusion. No solution energy was checked. Sites differ, so in nitrides and carbides a case's mean solution energy has a standard error of about 0.24 eV (34% of its typical size), and its mean barrier one of 0.23 eV (18%). In other hosts those are 0.16 eV (26%) and 0.18 eV (16%)."], "members": [{"member": "Li", "note": "Its record has doubts on 1 of 6 places.", "r²SCAN": -1.13, "PBEsol": -1.26, "RPBE": -0.88}, {"member": "Be", "note": "Its record has doubts on 3 of 6 places.", "r²SCAN": -0.56, "PBEsol": -0.77, "RPBE": -0.41}, {"member": "B", "r²SCAN": -0.06, "PBEsol": -0.33, "RPBE": -0.03}, {"member": "Na", "r²SCAN": -0.23, "PBEsol": -0.25, "RPBE": 0.17}, {"member": "Mg", "r²SCAN": -0.73, "PBEsol": -0.96, "RPBE": -0.41}, {"member": "Al", "note": "In 1 of 6 places it took a host atom's site. Its record has doubts on 1 of 6 places.", "r²SCAN": -0.79, "RPBE": -0.52}, {"member": "Si", "note": "Its record has doubts on 1 of 6 places.", "r²SCAN": 0.4, "PBEsol": -0.22, "RPBE": 0.47}, {"member": "P", "note": "Its record has doubts on 1 of 6 places.", "r²SCAN": 0.42, "PBEsol": 0.06, "RPBE": 0.73}, {"member": "K", "r²SCAN": 0.97, "PBEsol": 0.81, "RPBE": 1.54}, {"member": "Ti", "note": "In 2 of 6 places it took a host atom's site.", "r²SCAN": -1.98, "PBEsol": -2.47, "RPBE": -1.65}, {"member": "V", "r²SCAN": -0.8, "PBEsol": -1.11, "RPBE": -0.39}, {"member": "Cr"}, {"member": "Mn"}, {"member": "Co"}, {"member": "Ni"}, {"member": "Cu", "PBEsol": 0.43, "RPBE": 0.82}, {"member": "Zn", "PBEsol": 0.35, "RPBE": 0.83}, {"member": "Ga", "note": "In 1 of 6 places it took a host atom's site.", "r²SCAN": 0.81, "PBEsol": 0.41, "RPBE": 0.97}, {"member": "Ge", "PBEsol": 0.86, "RPBE": 1.49}, {"member": "Y", "note": "In 2 of 6 places it took a host atom's site. Its record has doubts on 2 of 6 places.", "r²SCAN": -2.91, "PBEsol": -3.45, "RPBE": -2.46}, {"member": "Zr", "note": "In 1 of 6 places it took a host atom's site. Its record has doubts on 1 of 6 places.", "PBEsol": -2.46, "RPBE": -1.51}, {"member": "Nb", "note": "In 1 of 6 places it took a host atom's site.", "PBEsol": -1.55, "RPBE": -0.69}, {"member": "Mo", "PBEsol": 0.09, "RPBE": 0.84}, {"member": "Ru", "r²SCAN": 0.72, "PBEsol": 0.47, "RPBE": 0.9}, {"member": "Rh", "r²SCAN": 0.24, "PBEsol": -0.01, "RPBE": 0.46}, {"member": "Pd", "note": "Its record has doubts on 3 of 6 places.", "r²SCAN": 0.35, "PBEsol": 0.08, "RPBE": 0.55}, {"member": "Ag", "note": "Its record has doubts on 1 of 6 places.", "r²SCAN": 1.47, "PBEsol": 1.25, "RPBE": 1.67}, {"member": "In", "note": "In 1 of 6 places it took a host atom's site. Its record has doubts on 2 of 6 places.", "r²SCAN": 1.18, "PBEsol": 0.81, "RPBE": 1.51}, {"member": "Sn", "note": "Its record has doubts on 1 of 6 places.", "r²SCAN": 1.33, "PBEsol": 0.82, "RPBE": 1.54}, {"member": "Sb", "note": "Its record has doubts on 2 of 6 places.", "r²SCAN": 1.51, "PBEsol": 0.97, "RPBE": 1.72}, {"member": "Hf", "note": "In 1 of 6 places it took a host atom's site.", "r²SCAN": -1.92, "PBEsol": -2.42, "RPBE": -1.58}, {"member": "Ta", "note": "In 1 of 6 places it took a host atom's site.", "r²SCAN": -0.67, "PBEsol": -1.39, "RPBE": -0.55}, {"member": "W", "note": "Its record has doubts on 1 of 6 places.", "PBEsol": 0.44, "RPBE": 1.13}, {"member": "Re", "r²SCAN": 1.31, "PBEsol": 0.85, "RPBE": 1.46}, {"member": "Ir", "r²SCAN": 0.73, "PBEsol": 0.58, "RPBE": 0.96}, {"member": "Pt", "note": "Its record has doubts on 2 of 6 places.", "r²SCAN": 0.41, "PBEsol": 0.17, "RPBE": 0.63}, {"member": "Au", "note": "Its record has doubts on 1 of 6 places.", "r²SCAN": 1.31, "PBEsol": 1.03, "RPBE": 1.43}, {"member": "Bi", "note": "Its record has doubts on 1 of 6 places.", "r²SCAN": 1.8, "PBEsol": 1.16, "RPBE": 1.98}]}, {"quantity": "the mean barrier of the lowest single hop that was found from where it came to rest, in eV", "methods_and_checks": ["Plane-wave PAW DFT, on paths that a learned potential proposed, in cells of 100 to 120 atoms that learned potentials quenched. The other methods are single points on them, and PBEsol's and RPBE's are scaled to their own volumes. This missed its check. It rests on three loose measurements of Cu's activation energy, with a mark of 25% on average. The last probably includes the energy of solution, and our mean top over the element is 58% under it. We found no value that we could use for amorphous Ta–N, Ta–Si–N, Ti–Si–N, W–N or a carbide. In 32 scored cases in metallic glasses the same barrier was on average 53% off, and too low in all. So these single hops' barriers and rates shouldn't be taken for those of long-range diffusion. No solution energy was checked. Sites differ, so in nitrides and carbides a case's mean solution energy has a standard error of about 0.24 eV (34% of its typical size), and its mean barrier one of 0.23 eV (18%). In other hosts those are 0.16 eV (26%) and 0.18 eV (16%)."], "members": [{"member": "Li", "note": "Its record has doubts on 1 of 6 places.", "r²SCAN": 0.62, "PBEsol": 0.56, "RPBE": 0.54}, {"member": "Be", "note": "Its record has doubts on 3 of 6 places.", "r²SCAN": 0.64, "PBEsol": 0.63}, {"member": "B", "r²SCAN": 1.23, "PBEsol": 1.27, "RPBE": 1.17}, {"member": "Na", "r²SCAN": 1.0, "PBEsol": 0.93, "RPBE": 0.86}, {"member": "Mg", "r²SCAN": 0.9, "PBEsol": 0.84, "RPBE": 0.85}, {"member": "Al", "note": "In 1 of 6 places it took a host atom's site. Its record has doubts on 1 of 6 places.", "r²SCAN": 1.38, "PBEsol": 1.31, "RPBE": 1.26}, {"member": "Si", "note": "Its record has doubts on 1 of 6 places.", "r²SCAN": 1.03, "PBEsol": 1.0, "RPBE": 0.95}, {"member": "P", "note": "Its record has doubts on 1 of 6 places.", "r²SCAN": 1.26, "PBEsol": 1.11, "RPBE": 1.09}, {"member": "K", "r²SCAN": 1.07, "PBEsol": 1.0, "RPBE": 0.93}, {"member": "Ti", "note": "In 2 of 6 places it took a host atom's site.", "PBEsol": 1.45, "RPBE": 1.34}, {"member": "V", "r²SCAN": 1.04, "PBEsol": 1.13, "RPBE": 1.01}, {"member": "Cr"}, {"member": "Mn"}, {"member": "Co"}, {"member": "Ni"}, {"member": "Cu", "r²SCAN": 0.67, "PBEsol": 0.67, "RPBE": 0.63}, {"member": "Zn", "r²SCAN": 0.84, "PBEsol": 0.8, "RPBE": 0.79}, {"member": "Ga", "note": "In 1 of 6 places it took a host atom's site.", "r²SCAN": 0.73, "PBEsol": 0.64, "RPBE": 0.64}, {"member": "Ge", "r²SCAN": 1.07, "PBEsol": 0.92, "RPBE": 0.97}, {"member": "Y", "note": "In 2 of 6 places it took a host atom's site. Its record has doubts on 2 of 6 places.", "r²SCAN": 1.97, "PBEsol": 1.96, "RPBE": 1.65}, {"member": "Zr", "note": "In 1 of 6 places it took a host atom's site. Its record has doubts on 1 of 6 places.", "r²SCAN": 1.31, "PBEsol": 1.44, "RPBE": 1.16}, {"member": "Nb", "note": "In 1 of 6 places it took a host atom's site.", "r²SCAN": 1.54, "PBEsol": 1.53, "RPBE": 1.53}, {"member": "Mo", "r²SCAN": 1.11, "RPBE": 1.01}, {"member": "Ru", "r²SCAN": 1.28, "PBEsol": 1.22, "RPBE": 1.24}, {"member": "Rh", "r²SCAN": 1.09, "RPBE": 0.98}, {"member": "Pd", "note": "5 of 6 places gave a value. Its record has doubts on 3 of 6 places.", "r²SCAN": 1.1, "RPBE": 1.07}, {"member": "Ag", "note": "Its record has doubts on 1 of 6 places.", "PBEsol": 0.97, "RPBE": 0.98}, {"member": "In", "note": "In 1 of 6 places it took a host atom's site. Its record has doubts on 2 of 6 places.", "r²SCAN": 1.08, "PBEsol": 1.03, "RPBE": 0.99}, {"member": "Sn", "note": "Its record has doubts on 1 of 6 places.", "r²SCAN": 1.54, "PBEsol": 1.47}, {"member": "Sb", "note": "Its record has doubts on 2 of 6 places.", "r²SCAN": 1.55, "PBEsol": 1.48, "RPBE": 1.36}, {"member": "Hf", "note": "In 1 of 6 places it took a host atom's site.", "r²SCAN": 1.59, "PBEsol": 1.53, "RPBE": 1.48}, {"member": "Ta", "note": "In 1 of 6 places it took a host atom's site.", "r²SCAN": 1.42, "PBEsol": 1.29, "RPBE": 1.37}, {"member": "W", "note": "Its record has doubts on 1 of 6 places.", "r²SCAN": 1.29, "PBEsol": 1.25, "RPBE": 1.21}, {"member": "Re", "r²SCAN": 1.23, "RPBE": 1.09}, {"member": "Ir", "r²SCAN": 1.38, "PBEsol": 1.27, "RPBE": 1.26}, {"member": "Pt", "note": "Its record has doubts on 2 of 6 places.", "r²SCAN": 1.03, "PBEsol": 1.12, "RPBE": 0.97}, {"member": "Au", "note": "Its record has doubts on 1 of 6 places.", "r²SCAN": 1.17, "RPBE": 1.01}, {"member": "Bi", "note": "Its record has doubts on 1 of 6 places.", "r²SCAN": 1.96, "PBEsol": 1.9, "RPBE": 1.75}]}, {"quantity": "the mean energy at that hop's top, against the guest's element, in eV", "methods_and_checks": ["Plane-wave PAW DFT, on paths that a learned potential proposed, in cells of 100 to 120 atoms that learned potentials quenched. The other methods are single points on them, and PBEsol's and RPBE's are scaled to their own volumes. This missed its check. It rests on three loose measurements of Cu's activation energy, with a mark of 25% on average. The last probably includes the energy of solution, and our mean top over the element is 58% under it. We found no value that we could use for amorphous Ta–N, Ta–Si–N, Ti–Si–N, W–N or a carbide. In 32 scored cases in metallic glasses the same barrier was on average 53% off, and too low in all. So these single hops' barriers and rates shouldn't be taken for those of long-range diffusion. No solution energy was checked. Sites differ, so in nitrides and carbides a case's mean solution energy has a standard error of about 0.24 eV (34% of its typical size), and its mean barrier one of 0.23 eV (18%). In other hosts those are 0.16 eV (26%) and 0.18 eV (16%)."]}]}